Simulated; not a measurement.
{"formula": "Ta3W(PO4)6", "space_group": "R3", "property": "infrared spectrum", "method": {"name": "r²SCAN+U (U = 3 eV on W), from the harmonic vibrations at Γ and the Born charges, with those charges from Berry phases, and with the electronic permittivity in HSE06", "program": "dft", "known_error": "In our tests of r²SCAN on 200 measured infrared and Raman lines of 41 crystals, half of the frequencies were within 1.6% and nine in ten within 7%, soft ones worst, but no intensity was compared with a measurement; none of those tests was on a magnet."}, "notes": ["In our tests HSE06's electronic permittivity was 5% below the measured one in MnO, and 7 to 25% below PBEsol+U's in four oxides.", "By symmetry, the optical modes are 33A + 33E, seen in both Raman and infrared spectra.", "Only a few kinds of bond are examined in naming a mode's motion, so it may also stretch others.", "The lines are at their harmonic, transverse frequencies. Stability away from Γ wasn't calculated. Intensities are areas, averaged over directions and for a mole of the formula as it's written. A relative one has the largest as 100. Brackets give the direction of the field that is absorbed. Only the main shares of the kinetic energy are given.", "The values leave out spin–orbit coupling.", "The remaining notes are on the crystal's structure and ground state.", "The gap in r²SCAN+U may be too narrow, but a U on Mo or W can also open a gap in a crystal that is really a metal.", "The magnetic orders were compared without spin–orbit coupling, which is strong on W, and can change which is lowest.", "r²SCAN+U can choose the wrong magnetic order, or give one to a crystal that really has none."], "caution": "The crystal's structure or ground state is in some doubt; see the notes after the results.", "values": {"infrared_active_lines": 66, "strongest_line_cm-1": 931, "its_intensity_km_per_mol": 11186, "total_intensity_km_per_mol": 46340, "highest_polar_longitudinal_frequency_cm-1": 1282, "lines": [{"frequency_cm-1": 63, "symmetry": "E (⊥ c)", "relative_intensity": 0, "raman_active": true, "kinetic_energy": "O 78%", "motion": "turns PO₄ groups"}, {"frequency_cm-1": 90, "symmetry": "A (∥ c)", "relative_intensity": 0, "raman_active": true, "kinetic_energy": "O 58%, W 22%, Ta 18%"}, {"frequency_cm-1": 106, "symmetry": "A (∥ c)", "relative_intensity": 0, "raman_active": true, "kinetic_energy": "O 55%, Ta 37%"}, {"frequency_cm-1": 112, "symmetry": "E (⊥ c)", "relative_intensity": 0, "raman_active": true, "kinetic_energy": "O 63%, Ta 23%"}, {"frequency_cm-1": 118, "symmetry": "E (⊥ c)", "relative_intensity": 0, "raman_active": true, "kinetic_energy": "O 45%, Ta 24%, W 20%"}, {"frequency_cm-1": 122, "symmetry": "A (∥ c)", "relative_intensity": 0, "raman_active": true, "kinetic_energy": "O 36%, Ta 33%, W 17%"}, {"frequency_cm-1": 129, "symmetry": "E (⊥ c)", "relative_intensity": 0, "raman_active": true, "kinetic_energy": "O 43%, Ta 40%"}, {"frequency_cm-1": 135, "symmetry": "A (∥ c)", "relative_intensity": 0, "raman_active": true, "kinetic_energy": "O 61%, Ta 26%"}, {"frequency_cm-1": 136, "symmetry": "E (⊥ c)", "relative_intensity": 0, "raman_active": true, "kinetic_energy": "O 73%"}, {"frequency_cm-1": 156, "symmetry": "E (⊥ c)", "relative_intensity": 0, "raman_active": true, "kinetic_energy": "O 40%, Ta 31%"}, {"frequency_cm-1": 160, "symmetry": "A (∥ c)", "relative_intensity": 0, "raman_active": true, "kinetic_energy": "O 63%"}, {"frequency_cm-1": 166, "symmetry": "A (∥ c)", "relative_intensity": 1, "raman_active": true, "kinetic_energy": "O 73%, P 19%"}, {"frequency_cm-1": 187, "symmetry": "A (∥ c)", "relative_intensity": 0, "raman_active": true, "kinetic_energy": "O 94%", "motion": "turns PO₄ groups"}, {"frequency_cm-1": 198, "symmetry": "E (⊥ c)", "relative_intensity": 0, "raman_active": true, "kinetic_energy": "O 81%"}, {"frequency_cm-1": 205, "symmetry": "E (⊥ c)", "relative_intensity": 5, "raman_active": true, "kinetic_energy": "O 77%"}, {"frequency_cm-1": 213, "symmetry": "A (∥ c)", "relative_intensity": 0, "raman_active": true, "kinetic_energy": "O 61%, Ta 30%"}, {"frequency_cm-1": 221, "symmetry": "A (∥ c)", "relative_intensity": 2, "raman_active": true, "kinetic_energy": "O 76%, Ta 18%", "motion": "turns PO₄ groups"}, {"frequency_cm-1": 225, "symmetry": "E (⊥ c)", "relative_intensity": 1, "raman_active": true, "kinetic_energy": "O 60%, Ta 32%"}, {"frequency_cm-1": 232, "symmetry": "A (∥ c)", "relative_intensity": 0, "raman_active": true, "kinetic_energy": "O 67%, W 17%"}, {"frequency_cm-1": 263, "symmetry": "E (⊥ c)", "relative_intensity": 3, "raman_active": true, "kinetic_energy": "O 70%", "motion": "turns PO₄ groups"}, {"frequency_cm-1": 265, "symmetry": "A (∥ c)", "relative_intensity": 10, "raman_active": true, "kinetic_energy": "O 73%, Ta 18%"}, {"frequency_cm-1": 272, "symmetry": "E (⊥ c)", "relative_intensity": 6, "raman_active": true, "kinetic_energy": "O 80%", "motion": "turns PO₄ groups"}, {"frequency_cm-1": 299, "symmetry": "A (∥ c)", "relative_intensity": 0, "raman_active": true, "kinetic_energy": "O 80%"}, {"frequency_cm-1": 306, "symmetry": "E (⊥ c)", "relative_intensity": 25, "raman_active": true, "kinetic_energy": "O 82%"}, {"frequency_cm-1": 308, "symmetry": "A (∥ c)", "relative_intensity": 0, "raman_active": true, "kinetic_energy": "O 82%"}, {"frequency_cm-1": 313, "symmetry": "E (⊥ c)", "relative_intensity": 2, "raman_active": true, "kinetic_energy": "O 87%", "motion": "shifts PO₄ groups"}, {"frequency_cm-1": 323, "symmetry": "E (⊥ c)", "relative_intensity": 10, "raman_active": true, "kinetic_energy": "O 87%"}, {"frequency_cm-1": 331, "symmetry": "A (∥ c)", "relative_intensity": 13, "raman_active": true, "kinetic_energy": "O 88%", "motion": "turns PO₄ groups"}, {"frequency_cm-1": 355, "symmetry": "E (⊥ c)", "relative_intensity": 0, "raman_active": true, "kinetic_energy": "O 84%", "motion": "shifts PO₄ groups"}, {"frequency_cm-1": 371, "symmetry": "A (∥ c)", "relative_intensity": 0, "raman_active": true, "kinetic_energy": "O 86%"}, {"frequency_cm-1": 380, "symmetry": "E (⊥ c)", "relative_intensity": 4, "raman_active": true, "kinetic_energy": "O 97%", "motion": "bends PO₄ groups"}, {"frequency_cm-1": 405, "symmetry": "E (⊥ c)", "relative_intensity": 0, "raman_active": true, "kinetic_energy": "O 96%", "motion": "bends PO₄ groups"}, {"frequency_cm-1": 422, "symmetry": "A (∥ c)", "relative_intensity": 0, "raman_active": true, "kinetic_energy": "O 98%", "motion": "bends PO₄ groups"}, {"frequency_cm-1": 423, "symmetry": "E (⊥ c)", "relative_intensity": 0, "raman_active": true, "kinetic_energy": "O 97%", "motion": "bends PO₄ groups"}, {"frequency_cm-1": 432, "symmetry": "A (∥ c)", "relative_intensity": 0, "raman_active": true, "kinetic_energy": "O 92%", "motion": "bends PO₄ groups"}, {"frequency_cm-1": 437, "symmetry": "A (∥ c)", "relative_intensity": 0, "raman_active": true, "kinetic_energy": "O 96%", "motion": "bends PO₄ groups"}, {"frequency_cm-1": 437, "symmetry": "E (⊥ c)", "relative_intensity": 0, "raman_active": true, "kinetic_energy": "O 97%", "motion": "bends PO₄ groups"}, {"frequency_cm-1": 455, "symmetry": "A (∥ c)", "relative_intensity": 0, "raman_active": true, "kinetic_energy": "O 95%", "motion": "bends PO₄ groups"}, {"frequency_cm-1": 548, "symmetry": "E (⊥ c)", "relative_intensity": 1, "raman_active": true, "kinetic_energy": "O 53%, P 45%", "motion": "bends PO₄ groups"}, {"frequency_cm-1": 552, "symmetry": "A (∥ c)", "relative_intensity": 0, "raman_active": true, "kinetic_energy": "O 53%, P 43%", "motion": "bends PO₄ groups"}, {"frequency_cm-1": 562, "symmetry": "E (⊥ c)", "relative_intensity": 0, "raman_active": true, "kinetic_energy": "O 51%, P 48%", "motion": "bends PO₄ groups"}, {"frequency_cm-1": 565, "symmetry": "A (∥ c)", "relative_intensity": 0, "raman_active": true, "kinetic_energy": "O 58%, P 41%", "motion": "bends PO₄ groups"}, {"frequency_cm-1": 575, "symmetry": "E (⊥ c)", "relative_intensity": 2, "raman_active": true, "kinetic_energy": "O 58%, P 40%", "motion": "bends PO₄ groups"}, {"frequency_cm-1": 586, "symmetry": "E (⊥ c)", "relative_intensity": 0, "raman_active": true, "kinetic_energy": "O 57%, P 37%", "motion": "bends PO₄ groups"}, {"frequency_cm-1": 589, "symmetry": "A (∥ c)", "relative_intensity": 0, "raman_active": true, "kinetic_energy": "O 54%, P 45%", "motion": "bends PO₄ groups"}, {"frequency_cm-1": 592, "symmetry": "A (∥ c)", "relative_intensity": 0, "raman_active": true, "kinetic_energy": "O 57%, P 38%", "motion": "bends PO₄ groups"}, {"frequency_cm-1": 636, "symmetry": "A (∥ c)", "relative_intensity": 6, "raman_active": true, "kinetic_energy": "O 55%, P 44%", "motion": "bends PO₄ groups"}, {"frequency_cm-1": 637, "symmetry": "E (⊥ c)", "relative_intensity": 0, "raman_active": true, "kinetic_energy": "O 58%, P 40%", "motion": "bends PO₄ groups"}, {"frequency_cm-1": 655, "symmetry": "E (⊥ c)", "relative_intensity": 0, "raman_active": true, "kinetic_energy": "O 62%, P 34%", "motion": "bends PO₄ groups"}, {"frequency_cm-1": 661, "symmetry": "A (∥ c)", "relative_intensity": 0, "raman_active": true, "kinetic_energy": "O 63%, P 32%", "motion": "bends PO₄ groups"}, {"frequency_cm-1": 931, "symmetry": "E (⊥ c)", "relative_intensity": 100, "raman_active": true, "kinetic_energy": "O 65%, P 35%", "motion": "stretches P–O antisymmetrically"}, {"frequency_cm-1": 939, "symmetry": "A (∥ c)", "relative_intensity": 65, "raman_active": true, "kinetic_energy": "O 65%, P 35%", "motion": "stretches P–O antisymmetrically"}, {"frequency_cm-1": 950, "symmetry": "E (⊥ c)", "relative_intensity": 50, "raman_active": true, "kinetic_energy": "O 69%, P 31%", "motion": "stretches P–O antisymmetrically"}, {"frequency_cm-1": 962, "symmetry": "A (∥ c)", "relative_intensity": 0, "raman_active": true, "kinetic_energy": "O 65%, P 34%", "motion": "stretches P–O antisymmetrically"}, {"frequency_cm-1": 965, "symmetry": "E (⊥ c)", "relative_intensity": 19, "raman_active": true, "kinetic_energy": "O 70%, P 30%", "motion": "stretches P–O antisymmetrically"}, {"frequency_cm-1": 977, "symmetry": "E (⊥ c)", "relative_intensity": 2, "raman_active": true, "kinetic_energy": "O 71%, P 29%", "motion": "stretches P–O antisymmetrically"}, {"frequency_cm-1": 1061, "symmetry": "E (⊥ c)", "relative_intensity": 6, "raman_active": true, "kinetic_energy": "O 93%", "motion": "stretches P–O"}, {"frequency_cm-1": 1063, "symmetry": "A (∥ c)", "relative_intensity": 12, "raman_active": true, "kinetic_energy": "O 92%", "motion": "stretches P–O"}, {"frequency_cm-1": 1081, "symmetry": "E (⊥ c)", "relative_intensity": 6, "raman_active": true, "kinetic_energy": "O 94%", "motion": "stretches P–O"}, {"frequency_cm-1": 1120, "symmetry": "A (∥ c)", "relative_intensity": 0, "raman_active": true, "kinetic_energy": "O 98%", "motion": "stretches P–O symmetrically"}, {"frequency_cm-1": 1173, "symmetry": "E (⊥ c)", "relative_intensity": 20, "raman_active": true, "kinetic_energy": "O 66%, P 34%", "motion": "stretches P–O antisymmetrically"}, {"frequency_cm-1": 1176, "symmetry": "A (∥ c)", "relative_intensity": 15, "raman_active": true, "kinetic_energy": "O 66%, P 34%", "motion": "stretches P–O antisymmetrically"}, {"frequency_cm-1": 1196, "symmetry": "E (⊥ c)", "relative_intensity": 16, "raman_active": true, "kinetic_energy": "O 67%, P 33%", "motion": "stretches P–O antisymmetrically"}, {"frequency_cm-1": 1206, "symmetry": "A (∥ c)", "relative_intensity": 0, "raman_active": true, "kinetic_energy": "O 72%, P 28%", "motion": "stretches P–O antisymmetrically"}, {"frequency_cm-1": 1224, "symmetry": "A (∥ c)", "relative_intensity": 3, "raman_active": true, "kinetic_energy": "O 75%, P 25%", "motion": "stretches P–O antisymmetrically"}, {"frequency_cm-1": 1282, "symmetry": "A (∥ c)", "relative_intensity": 0, "raman_active": true, "kinetic_energy": "O 64%, P 36%", "motion": "stretches P–O antisymmetrically"}]}, "structure": {"cell": {"a": 8.679, "c": 22.36}, "sites": [["Ta", "3a", 0, 0, 0], ["Ta", "3a", 0, 0, 0.2151], ["Ta", "3a", 0, 0, 0.4986], ["W", "3a", 0, 0, 0.7143], ["P", "9b", 0.0048, 0.7208, 0.1067], ["P", "9b", 0.0508, 0.3823, 0.2747], ["O", "9b", -0.004, 0.1867, 0.2622], ["O", "9b", 0.0213, 0.1949, 0.5513], ["O", "9b", 0.0509, 0.847, 0.0526], ["O", "9b", 0.0583, 0.8369, 0.7679], ["O", "9b", 0.1715, 0.444, 0.3277], ["O", "9b", 0.1494, 0.6604, 0.8299], ["O", "9b", 0.1762, 0.4576, 0.6185], ["O", "9b", 0.1611, 0.685, 0.1147]], "relaxed_in": "r²SCAN+U (U = 3 eV on W)", "starting_structure": "a guess, made by putting other elements into a known structure and scaling its cell"}, "ground_state": {"method": "r²SCAN+U", "program": "dft", "energy_above_hull_meV_per_atom": 0, "magnetic_order": "ferromagnetic", "kind_of_order_is_decided_in_this_method": false}, "notes_on_the_results": {"notes": ["The Born charges, as means over directions and each element's atoms, are 6.88 for Ta, 3.43 for W, 4.57 for P and −2.15 for O. A line's dipole needn't follow from the mean Born charges, since their principal values run from 3.28 to 5.62 for P and from −5.11 to −0.89 for O.", "The remaining notes are on the crystal's structure and ground state.", "The magnetic order is undecided, since the lowest states are too close to rank with confidence. The spins lie 8.7 Å or more apart and hardly couple, so they would be paramagnetic at all but the lowest temperatures."]}, "run_times": {"this_property": ["r²SCAN+U finite-difference Γ-point phonons with their ground state (34 atoms, 3×3×3 k-mesh, spin-polarised): 18 min on 16 vCPUs (Intel Xeon).", "r²SCAN+U single point with Berry-phase polarisation, 69 runs (34 atoms, 4×4×4 k-mesh, spin-polarised): 15 to 98 s each on 16 vCPUs, summing to 52 min.", "HSE06 single point (34 atoms, 2×2×2 k-mesh, spin-polarised): 34 s on 16 vCPUs (Intel Xeon).", "HSE06 DFPT permittivity and Born charges with their ground state (34 atoms, 2×2×2 k-mesh, further k-points of its own for the field's response, spin-polarised): 11 min on 32 vCPUs (Intel Xeon).", "Together these used 25 vCPU-hours."]}}